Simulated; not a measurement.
{"title": "an adsorbed NiBr taking Br from the terrace, and leaving as NiBr₂, on NiAl(110) with 4 Br on the cell's terrace", "sort": "a metal adatom's uptake of a ligand, and its desorption", "process": "chemical etching, by neutral molecules or atoms in a vacuum, with no ions, light or solvent", "equation": "*NiBr + *Br → NiBr₂(g)", "notation": "A star marks an atom or group that is bound to the metal, and (g) one molecule in the gas. The adatom is written with every ligand that touches it, whether or not that also touches the terrace.", "surface": "NiAl(110), with one Ni adatom as *NiBr, and 4 further Br on the terrace in each cell (4.3 per nm²). A learned potential relaxed 240 arrangements, and DFT 3 of the lowest that have just those ligands on the adatom, a further Br near it and a whole terrace. The lowest that kept those ligands and the terrace in DFT is used, and another form may be lower.", "series": [{"series": "A metal's adatom takes a ligand from the terrace and desorbs (the element that it takes: Br; the atoms of that element that it already has: 1; its other ligands, which are O atoms: 0; the atoms of that element on the cell's terrace: 4)", "what_changes": "the metal and its face", "here": "Ni on NiAl(110)"}, {"series": "A metal's adatom takes a ligand from the terrace and desorbs (the metal and its face: Ni on NiAl(110); the atoms of that element that it already has: 1; its other ligands, which are O atoms: 0; the atoms of that element on the cell's terrace: 4)", "what_changes": "the element that it takes", "here": "Br"}, {"series": "A metal's adatom takes a ligand from the terrace and desorbs (the metal and its face: Ni on NiAl(110); the element that it takes: Br; the atoms of that element that it already has: 1; its other ligands, which are O atoms: 0)", "what_changes": "the atoms of that element on the cell's terrace", "here": 4}], "method": {"slab": "The slab was cut from the bulk crystal, with 4 atomic layers. The lowest 2 are held at the bulk's places. For this record DFT relaxed all but the 32 held atoms of the slab's 70 (Al₃₂Ni₃₃Br₅), in a periodic cell of 11.43 by 9.90 Å at 125° (0.92 nm²) that is 22.5 Å high.", "dft": "Plane-wave PAW DFT in our DFT code, with a cutoff of 510 eV (around which the plane waves fade out), a 3×3 mesh of k-points centred on Γ, Gaussian smearing of 0.2 eV and a dipole correction. Each gas is one molecule in a box, at the same cutoff. Structures were converged on r²SCAN+rVV10's own forces, to 0.03 eV/Å unless a doubt says otherwise, by our optimiser, in which a learned potential only chooses the next point. Each energy is then a single point with a search for lower electronic states, magnetic ones included. The values in rev-vdW-DF2 and RPBE are such single points on r²SCAN+rVV10's structures, and not those methods' own minima or saddles. RPBE has no dispersion term, so can put a state that dispersion binds, as it does a large adsorbed molecule, far too high. VASP 6.6.1 repeated some of r²SCAN+rVV10's single points, with its own PAW datasets and a cutoff of 600 eV.", "search": "Paths were searched with the potential PET-MAD (PET-MAD-S 1.6, learned from r²SCAN without spin), with D3(BJ) added. From 6 choices of reacting atoms it relaxed 385 poses with the bonds half made, tried to climb from 31 of them to saddles, and drove the bonds from 40 other starts, and found 54 paths, repeats included. The choices were of these sorts: with Br pulled along the terrace; with Br pulled off the terrace. 5 of the lowest paths were then tried in DFT. Each saddle has a negative curvature in DFT, and was followed down on both sides. A lower path, or another reaction altogether, may exist. Beside those counts, a second search from 54 new starts, with another learned potential, offered DFT one further path. Lastly, a learned potential tried 130 hops, turns and uptakes, in search of a lower route, with any minima that the terrace's symmetry or an exchange of like atoms relates taken as one. DFT sized 1 route, by a few steps of relaxation at new minima, and across the proposed modes of new saddles. The record gives the best that DFT then followed, with each saddle converged and followed down on both sides. Not every saddle's vibrations were calculated, and at those without, only a few directions were tested for a second negative curvature.", "zero_point_terms": "They are harmonic, from the vibrations of 13 atoms at and around the reacting bonds, with all the others held.", "warnings": "The optimiser's points go through the program's interface for dynamics, which can warn of a trajectory's energy whenever the search jumps to an unrelated structure. A real change of electronic state at a given structure shows against its single point, and is then listed as a doubt."}, "known_errors": ["This sort of step hasn't been checked against measurements. In a related check of 14 measured bonds of H, O, Cl and I atoms to metals, r²SCAN+rVV10 overbound by a mean 12% (28% in the four with a halogen), where RPBE erred by 5%.", "In 25 such steps whose site and path were searched again, from other seeds and harder, the barrier moved by a mean 0.09 eV (16%). It fell by 0.1 to 0.2 eV in four, and rose by 0.1 to 0.5 eV in six. ", "Energies are electronic ones, extrapolated to no smearing, with no zero-point, thermal or entropy terms and no spin–orbit coupling. They hold for this slab and coverage, and the slab's size wasn't varied for this case.", "The adatom stands for one that a step edge, an ion or earlier etching has supplied, and the cost of making it isn't included. Real metals often etch through a thicker reacted layer, or as dimers and trimers, which weren't calculated."], "doubts": ["The leaving molecule has an open shell, for which semilocal DFT without spin–orbit coupling is less sure. That bears only on the energies to the gas."], "reacting_bonds": {"mechanism_searched": "The adatom binds one more Br, which may also stay bound to the terrace. The path ends at the adsorbed NiBr₂, if that has a minimum, and the desorption is then given only as an energy.", "bonds_to_form": ["Ni65–Br67"], "bonds_free_to_break_or_stay": ["Ni53–Br67", "Al58–Br67", "Al60–Br67"]}, "outcome": "Two saddles were found on the path. The step's largest rise is from the path's end to the products apart. The barrier's saddle is that of the approach across the terrace, with the new bond's atoms still 5.1 Å apart. The new bond forms over another saddle than the barrier's, which r²SCAN+rVV10 puts at +0.09 eV from the surface before the step. At the path's end the new ligand is on 2 terrace atoms.", "values": [{"quantity": "barrier", "definition": "The energy of saddle 1 less that of the surface before the step. It's the path's largest rise from a minimum to a later saddle. Each method takes its own largest such value, among the sound states that it calculated, so in rev-vdW-DF2 and RPBE it's from the surface before the step to saddle 2.", "eV": {"r²SCAN+rVV10": 0.09, "rev-vdW-DF2": 0.03, "RPBE": -0.02}, "agreement": "The slab's 2 methods with dispersion span 0.06 eV.", "zero_point_term_to_add_eV": {"r²SCAN+rVV10": -0.01}}, {"quantity": "reverse barrier", "definition": "The energy of saddle 1 less that of the path's end. It's the largest such rise on the way back from the path's end, from a minimum that has the new bond, and before any clearly lower one that lacks it. Each method takes its own largest such value, among the sound states that it calculated, so in RPBE it's from the path's end to saddle 2.", "eV": {"r²SCAN+rVV10": 0.16, "rev-vdW-DF2": 0.11, "RPBE": 0.03}, "agreement": "The slab's 2 methods with dispersion span 0.05 eV, or 31% of r²SCAN+rVV10's value.", "zero_point_term_to_add_eV": {"r²SCAN+rVV10": 0.0}}, {"quantity": "largest rise", "definition": "Each method's own largest rise from one state to a later one, between the reactants and the products, among the states that it calculated. In r²SCAN+rVV10 it's from the path's end to the products apart.", "eV": {"r²SCAN+rVV10": 2.87, "rev-vdW-DF2": 3.2, "RPBE": 1.71}, "agreement": "The slab's 2 methods with dispersion span 0.33 eV, or 11% of r²SCAN+rVV10's value.", "zero_point_term_to_add_eV": {"r²SCAN+rVV10": -0.02}}, {"quantity": "reaction energy", "definition": "The energy of the products apart less that of the surface before the step. It's negative where the step releases energy. The surface after is the lowest of 6 relaxed forms.", "eV": {"r²SCAN+rVV10": 2.81, "rev-vdW-DF2": 3.11, "RPBE": 1.66}, "agreement": "The slab's 2 methods with dispersion agree on the sign, and span 0.30 eV, or 11% of r²SCAN+rVV10's value. RPBE, without dispersion, has the same sign as r²SCAN+rVV10.", "zero_point_term_to_add_eV": {"r²SCAN+rVV10": -0.03}}, {"quantity": "reaction energy before anything leaves", "definition": "The energy of the path's end less that of the surface before the step. The path's end may not be the adsorbed product's lowest form.", "eV": {"r²SCAN+rVV10": -0.06, "rev-vdW-DF2": -0.09, "RPBE": -0.05}, "agreement": "The slab's 2 methods with dispersion agree on the sign, and span 0.03 eV. RPBE, without dispersion, has the same sign as r²SCAN+rVV10.", "zero_point_term_to_add_eV": {"r²SCAN+rVV10": -0.01}}, {"quantity": "desorption energy of what leaves", "definition": "The energy of the products apart less that of the path's end. It includes the surface's relaxation afterwards, and no barrier to it was searched for. The path's end may not be the adsorbed product's lowest form.", "eV": {"r²SCAN+rVV10": 2.87, "rev-vdW-DF2": 3.2, "RPBE": 1.71}, "agreement": "The slab's 2 methods with dispersion agree on the sign, and span 0.33 eV, or 11% of r²SCAN+rVV10's value. RPBE, without dispersion, has the same sign as r²SCAN+rVV10.", "zero_point_term_to_add_eV": {"r²SCAN+rVV10": -0.02}}, {"quantity": "reaction energy to the lowest adsorbed product found", "definition": "The energy of the lowest adsorbed product of a separate search, to which no path is given, less that of the surface before the step. In it the adatom is on 4 terrace atoms, and has Br at 2.27 Å (on 1 terrace atom) and Br at 2.28 Å (on 1 terrace atom).", "eV": {"r²SCAN+rVV10": -0.24, "rev-vdW-DF2": -0.15, "RPBE": -0.14}, "agreement": "The slab's 2 methods with dispersion agree on the sign, and span 0.09 eV, or 38% of r²SCAN+rVV10's value. RPBE, without dispersion, has the same sign as r²SCAN+rVV10."}, {"quantity": "desorption energy from the lowest adsorbed product found", "definition": "The energy of the products apart less that of this adsorbed product. No barrier to it was searched for.", "eV": {"r²SCAN+rVV10": 3.05, "rev-vdW-DF2": 3.27, "RPBE": 1.8, "r²SCAN+rVV10 in VASP": 3.08}, "agreement": "The slab's 2 methods with dispersion agree on the sign, and span 0.22 eV, or 7% of r²SCAN+rVV10's value. RPBE, without dispersion, has the same sign as r²SCAN+rVV10."}], "rate_constants": {"about": "log₁₀ of rates in s⁻¹ over one saddle at one site, by harmonic transition-state theory. Each takes its method's energies, and r²SCAN+rVV10's quantum vibrations of the atoms that the zero-point terms cover, with those under 50 cm⁻¹ raised to that. The spread is that of the methods with dispersion. It isn't the whole error, since tunnelling, other paths, anharmonic motion and the other atoms' entropy are left out. None is given where a barrier is too low for the theory, or from a molecule that the method binds by under 3kT. They haven't been checked against measurements, and aren't rates of growth or etching.", "tables": [{"of": "From the surface before the step over saddle 1. The products lie above this saddle, so the whole step can be far slower.", "rates": [{"celsius": 25, "log10_per_second": {"r²SCAN+rVV10": 10.9, "rev-vdW-DF2": null, "RPBE": null}}, {"celsius": 250, "log10_per_second": {"r²SCAN+rVV10": 11.5, "rev-vdW-DF2": null, "RPBE": null}}, {"celsius": 600, "log10_per_second": {"r²SCAN+rVV10": 11.9, "rev-vdW-DF2": null, "RPBE": null}}]}, {"of": "Backwards from the path's end over saddle 1.", "rates": [{"celsius": 25, "log10_per_second": {"r²SCAN+rVV10": 9.6, "rev-vdW-DF2": 10.4, "RPBE": null}, "spread_in_decades": 0.8}, {"celsius": 250, "log10_per_second": {"r²SCAN+rVV10": 10.8, "rev-vdW-DF2": 11.2, "RPBE": null}, "spread_in_decades": 0.4}, {"celsius": 600, "log10_per_second": {"r²SCAN+rVV10": 11.4, "rev-vdW-DF2": 11.6, "RPBE": null}, "spread_in_decades": 0.2}]}]}, "notes": ["In the surface after the step the other adsorbed Br atoms are in the lowest arrangement that was relaxed for this record, so the energies to the gas include their rearranging."], "states": {"about": "All of these are r²SCAN+rVV10's, unless a key names another method. An atom's number is its place in the cell, and a bonded neighbour is any atom within about 1.3 times the sum of the covalent radii, which at a saddle can be a mere contact. Energies count from the surface before the step, with any arriving gas far away. An imaginary wavenumber is from DFT's curvature along a direction that the optimiser's model gave, so its size is a lower limit. Atoms' moments are Hirshfeld's. Where a molecule has no bound empty level, its LUMO is a state of its box. A d band's centre is taken from 10 eV below the Fermi level to 5 eV above. The dipole is the whole cell's, and is positive where its positive end is on top.", "in_order": [{"state": "the surface before the step", "is": "a minimum", "energy_eV": 0.0, "lengths_Å": {"Ni65–Br67": 5.45, "Ni53–Br67": 2.59, "Al58–Br67": 2.5, "Al60–Br67": 3.82}, "bonded_neighbours_Å": {"Ni53": "Al45 2.41, Al43 2.41, Al61 2.43, Al59 2.45, Al60 2.49, Al58 2.55, Br67 2.59, Ni40 2.77, Ni51 2.78", "Al58": "Ni52 2.42, Ni50 2.42, Ni35 2.46, Ni37 2.48, Ni53 2.55, Ni51 2.55, Br67 2.50, Al42 2.83, Al60 2.87, Al64 2.91, Al43 3.00", "Al60": "Ni55 2.42, Ni54 2.45, Ni53 2.49, Ni37 2.49, Ni39 2.50, Ni52 2.50, Al62 2.81, Al45 2.87, Al58 2.87, Al44 2.89", "Ni65": "Ni49 2.28, Ni55 2.44, Br66 2.32, Al62 2.35, Al63 2.63", "Br67": "Al58 2.50, Ni51 2.54, Ni53 2.59"}, "bader_charges_e": {"Ni53": -1.58, "Al58": 1.81, "Al60": 1.61, "Ni65": -0.31, "Br67": -0.6}, "work_function_eV": 4.72, "d_band_centres_from_the_fermi_level_eV": {"Ni53": -1.98, "Ni65": -1.1}, "dipole_e_Å": 0.15}, {"state": "the path's start", "is": "a minimum", "energy_eV": 0.0, "lengths_Å": {"Ni65–Br67": 5.45, "Ni53–Br67": 2.59, "Al58–Br67": 2.5, "Al60–Br67": 3.82}}, {"state": "saddle 1", "is": "a saddle", "energy_eV": 0.09, "lengths_Å": {"Ni65–Br67": 5.14, "Ni53–Br67": 2.5, "Al58–Br67": 2.5, "Al60–Br67": 3.06}, "angles_deg": {"Ni53–Br67–Ni65": 70, "Al58–Br67–Ni65": 111, "Al60–Br67–Ni65": 49}, "imaginary_wavenumber_per_cm": 23, "bonded_neighbours_Å": {"Ni53": "Al59 2.42, Al43 2.42, Al45 2.43, Al61 2.44, Al60 2.49, Al58 2.52, Br67 2.50, Ni40 2.78", "Al58": "Ni50 2.44, Ni52 2.49, Ni37 2.50, Ni35 2.51, Ni51 2.52, Ni53 2.52, Br67 2.50, Al64 2.87, Al42 2.89, Al60 2.92, Al43 2.97", "Al60": "Ni55 2.44, Ni54 2.45, Ni37 2.46, Ni39 2.49, Ni53 2.49, Ni52 2.51, Al62 2.81, Al45 2.85, Al44 2.87, Al58 2.92", "Ni65": "Ni49 2.28, Ni55 2.45, Br66 2.33, Al62 2.35, Al63 2.64", "Br67": "Al58 2.50, Ni53 2.50"}, "bader_charges_e": {"Ni53": -1.54, "Al58": 1.82, "Al60": 1.69, "Ni65": -0.31, "Br67": -0.65}, "work_function_eV": 4.81, "dipole_e_Å": 0.11, "other_bonds_since_the_reactants": "Ni51–Br67 parted"}, {"state": "intermediate 1", "is": "a minimum", "energy_eV": 0.07, "lengths_Å": {"Ni65–Br67": 4.67, "Ni53–Br67": 2.5, "Al58–Br67": 2.65, "Al60–Br67": 2.66}, "other_bonds_since_the_reactants": "Ni51–Br67 parted"}, {"state": "saddle 2", "is": "a saddle", "energy_eV": 0.09, "lengths_Å": {"Ni65–Br67": 3.82, "Ni53–Br67": 2.51, "Al58–Br67": 3.35, "Al60–Br67": 2.47}, "angles_deg": {"Ni53–Br67–Ni65": 98, "Al58–Br67–Ni65": 130, "Al60–Br67–Ni65": 74}, "imaginary_wavenumber_per_cm": 17, "bonded_neighbours_Å": {"Ni53": "Al59 2.40, Al43 2.43, Al45 2.43, Al61 2.46, Al58 2.50, Al60 2.52, Br67 2.51", "Al58": "Ni51 2.44, Ni50 2.44, Ni37 2.47, Ni35 2.47, Ni52 2.50, Ni53 2.50, Al64 2.84, Al42 2.87, Al43 2.88, Al60 2.92", "Al60": "Ni54 2.44, Ni52 2.47, Ni37 2.48, Ni39 2.50, Ni53 2.52, Ni55 2.53, Br67 2.47, Al62 2.85, Al44 2.86, Al58 2.92, Al45 2.94", "Ni65": "Ni49 2.26, Ni55 2.45, Br66 2.32, Al62 2.35, Al63 2.63", "Br67": "Al60 2.47, Ni53 2.51"}, "bader_charges_e": {"Ni53": -1.54, "Al58": 1.62, "Al60": 1.85, "Ni65": -0.31, "Br67": -0.64}, "work_function_eV": 4.82, "dipole_e_Å": 0.11, "other_bonds_since_the_reactants": "Ni51–Br67 parted"}, {"state": "the path's end", "is": "a minimum", "energy_eV": -0.06, "lengths_Å": {"Ni65–Br67": 2.41, "Ni53–Br67": 3.46, "Al58–Br67": 4.43, "Al60–Br67": 2.67}, "bonded_neighbours_Å": {"Ni53": "Al43 2.35, Al45 2.39, Al59 2.40, Al58 2.45, Al61 2.49, Al60 2.51, Ni55 2.73, Ni51 2.73, Ni37 2.75, Ni40 2.76", "Al58": "Ni51 2.44, Ni53 2.45, Ni50 2.47, Ni52 2.49, Ni35 2.51, Ni37 2.52, Al60 2.80, Al64 2.83, Al42 2.91, Al43 2.97", "Al60": "Ni52 2.43, Ni55 2.43, Ni54 2.47, Ni37 2.51, Ni53 2.51, Ni39 2.53, Br67 2.67, Al58 2.80, Al44 2.88, Al62 2.95, Al45 2.96", "Ni65": "Al62 2.33, Al63 2.62, Ni49 2.34, Ni55 2.41, Br66 2.34, Br67 2.41", "Br67": "Ni65 2.41, Ni55 2.51, Al60 2.67"}, "bader_charges_e": {"Ni53": -1.83, "Al58": 1.57, "Al60": 1.77, "Ni65": -0.26, "Br67": -0.54}, "work_function_eV": 4.83, "dipole_e_Å": 0.1, "other_bonds_since_the_reactants": "Ni55–Br67 formed, and Ni51–Br67 parted"}, {"state": "the surface after the step", "is": "a minimum", "bonded_neighbours_Å": {"Ni53": "Al45 2.41, Al43 2.42, Al58 2.45, Al59 2.47, Al61 2.49, Al60 2.60, Br68 2.52, Ni40 2.78", "Al58": "Ni35 2.44, Ni37 2.44, Ni53 2.45, Ni51 2.45, Ni50 2.56, Ni52 2.56, Br70 2.50, Al43 2.77, Al42 2.91, Al60 2.91, Al64 2.91", "Al60": "Ni54 2.41, Ni52 2.45, Ni39 2.47, Ni37 2.48, Ni55 2.54, Ni53 2.60, Br68 2.52, Al44 2.80, Al62 2.81, Al58 2.91, Al45 2.95"}, "bader_charges_e": {"Ni53": -1.51, "Al58": 1.8, "Al60": 1.79}, "work_function_eV": 4.51, "dipole_e_Å": 0.27}, {"state": "the leaving gas", "is": "a molecule of NiBr₂", "lengths_Å": {"Ni65–Br67": 2.18}, "bonded_neighbours_Å": {"Ni65": "Br66 2.18, Br67 2.18", "Br67": "Ni65 2.18"}, "bader_charges_e": {"Ni65": 0.85, "Br67": -0.43}, "moments_muB": {"molecule": 2.0, "Ni65": 1.53, "Br66": 0.24, "Br67": 0.24}, "homo_lumo_gap_eV": {"r²SCAN+rVV10": 1.97}}]}, "structures": {"about": "Positions in Å of the reacting groups and the atoms that hold them, with the vacuum along +z. The minima and saddles are r²SCAN+rVV10's. The slab is periodic in its plane, so two bonded atoms may be printed a cell apart.", "the path's start": "Ni49 2.93 4.02 11.77; Ni51 5.78 4.02 11.94; Ni53 -2.88 4.01 11.97; Ni55 -0.05 3.99 11.92; Al58 -4.28 1.88 12.12; Al60 -1.41 2.00 12.08; Al62 1.40 2.06 12.05; Al63 1.42 5.91 12.14; Al64 4.24 2.03 12.21; Ni65 1.66 3.77 13.64; Br66 3.40 2.62 14.67; Br67 -4.34 3.48 14.04", "saddle 1": "Ni49 2.95 4.04 11.77; Ni51 5.69 4.00 11.86; Ni53 -2.89 4.01 12.00; Ni55 -0.02 4.01 11.91; Al58 -4.32 1.94 12.17; Al60 -1.40 2.00 12.06; Al62 1.41 2.07 12.06; Al63 1.43 5.93 12.14; Al64 4.25 2.04 12.28; Ni65 1.69 3.78 13.65; Br66 3.43 2.66 14.71; Br67 -3.34 2.97 14.23", "saddle 2": "Ni49 2.97 4.03 11.77; Ni51 5.71 3.99 11.88; Ni53 -2.86 4.00 12.00; Ni55 0.00 4.02 11.90; Al58 -4.34 1.98 12.09; Al60 -1.42 1.93 12.12; Al62 1.43 2.07 12.05; Al63 1.44 5.93 12.14; Al64 4.26 2.04 12.30; Ni65 1.72 3.79 13.64; Br66 3.38 2.61 14.74; Br67 -2.01 3.13 14.20", "the path's end": "Ni49 3.03 4.00 11.80; Ni51 5.77 3.99 11.88; Ni53 -2.92 3.99 11.89; Ni55 -0.20 4.00 12.02; Al58 -4.29 1.98 12.15; Al60 -1.50 1.94 12.13; Al62 1.45 2.06 11.97; Al63 1.45 5.86 12.13; Al64 4.31 2.01 12.26; Ni65 1.59 3.71 13.62; Br66 3.45 2.69 14.61; Br67 -0.64 3.17 14.35"}, "run_times": ["search for an adatom's site with the learned potential PET-MAD and D3(BJ), 2 runs (70 atoms): 340 to 563 s each on 16 vCPUs (AMD EPYC, Intel Xeon).", "r²SCAN+rVV10 relaxation in our DFT code, with the learned potential PET-MAD choosing the steps, 15 runs (67 to 70 atoms): 44 to 725 s each on 16 vCPUs (AMD EPYC, AMD EPYC 9755, Intel Xeon, Intel Xeon 6975P-C, Intel Xeon Platinum 8488C).", "r²SCAN+rVV10 single point in our DFT code, with a search for lower electronic states, 21 runs (67 to 70 atoms): 359 to 1,280 s each on 16 vCPUs (AMD EPYC, AMD EPYC 9755, Intel Xeon, Intel Xeon 6975P-C).", "r²SCAN+rVV10 relaxations of a molecule in our DFT code, from several shapes and spins (3 atoms): 2,281 s on 8 vCPUs (AMD EPYC 9755).", "starts for a second search with the learned potential PET-MAD and D3(BJ), 2 runs (70 atoms): 158 to 163 s each on 8 vCPUs (Intel Xeon).", "searches for saddles and their ends with a learned potential, and not DFT, 7 runs (70 atoms): 8 to 54 s each on one shared H100.", "single points on a second search's paths with the learned potential PET-MAD and D3(BJ), 2 runs (70 atoms): 80 to 98 s each on 4 vCPUs (AMD EPYC).", "search for the step's paths with the learned potential PET-MAD and D3(BJ), 2 runs (70 atoms): 1,064 to 1,856 s each on 16 vCPUs (AMD EPYC).", "r²SCAN+rVV10 search for saddles and their ends in our DFT code, with the learned potential PET-MAD choosing the steps, 2 runs (70 atoms): 1,027 to 1,076 s each on 16 vCPUs (AMD EPYC).", "relaxations with the learned potential PET-MAD and D3(BJ) (67 atoms): 692 s on 8 vCPUs (AMD EPYC).", "r²SCAN+rVV10 relaxation of a molecule in our DFT code, with the learned potential PET-MAD choosing the steps, 2 runs (3 atoms): 138 to 185 s each on 8 vCPUs (Intel Xeon).", "r²SCAN+rVV10 single point of a molecule in our DFT code, with a search for lower electronic states, 2 runs (3 atoms): 226 to 242 s each on 8 vCPUs (Intel Xeon).", "rev-vdW-DF2 single point of a molecule in our DFT code, with a search for lower electronic states (3 atoms): 268 s on 8 vCPUs (Intel Xeon).", "RPBE single point of a molecule in our DFT code, with a search for lower electronic states (3 atoms): 80 s on 8 vCPUs (Intel Xeon).", "rev-vdW-DF2 single point in our DFT code, with a search for lower electronic states, 2 runs (70 atoms): 166 to 472 s each on 16 vCPUs (AMD EPYC, Intel Xeon).", "RPBE single point in our DFT code, with a search for lower electronic states, 2 runs (70 atoms): 168 to 257 s each on 16 vCPUs (Intel Xeon).", "rev-vdW-DF2 single points on 3 structures in our DFT code, with a search for lower electronic states (70 atoms): 617 s on 16 vCPUs (Intel Xeon).", "RPBE single points on 3 structures in our DFT code, with a search for lower electronic states (70 atoms): 462 s on 16 vCPUs (Intel Xeon 6975P-C).", "r²SCAN+rVV10 force constants by finite differences in our DFT code, 7 runs (67 to 70 atoms): 1,507 to 2,034 s each on 16 vCPUs (AMD EPYC, AMD EPYC 9755, Intel Xeon, Intel Xeon 6975P-C).", "r²SCAN+rVV10 force constants by finite differences in our DFT code (3 atoms): 396 s on 8 vCPUs (Intel Xeon).", "relaxations with a learned potential, and not DFT (70 atoms): 1 s on one shared H100.", "r²SCAN+rVV10 rough relaxation of a proposed saddle across its mode in our DFT code, with the learned potential PET-MAD choosing the steps, 3 runs (70 atoms): 54 to 96 s each on 16 vCPUs (AMD EPYC).", "r²SCAN+rVV10 rough relaxation of a proposed minimum in our DFT code, with the learned potential PET-MAD choosing the steps, 2 runs (70 atoms): 46 to 98 s each on 16 vCPUs (AMD EPYC).", "rev-vdW-DF2 single points on 4 structures in our DFT code, with a search for lower electronic states (70 atoms): 1,111 s on 16 vCPUs (AMD EPYC 9755).", "RPBE single points on 4 structures in our DFT code, with a search for lower electronic states (70 atoms): 1,009 s on 16 vCPUs (AMD EPYC 9755)."]}